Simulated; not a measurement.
{"formula": "TlPb2NpCl8", "space_group": "P2/m", "property": "Mössbauer parameters", "of": {"nucleus": "237Np"}, "method": {"name": "r²SCAN", "program": "dft", "known_error": "In our tests its isomer shifts missed 6 measured ones by 6 mm/s on average, of a range of 92."}, "notes": ["The parameters are for atoms at rest. They are calculated with harder PAW data than usual. Velocities are for the γ ray of 59.54 keV. They are calculated without the U, on the structure and in the magnetic order that r²SCAN+U gave. The coupling is eQVzz, for the ground level's tabulated quadrupole moment Q of +3886 mb (Stone, IAEA, INDC(NDS)-0833, 2021).", "The isomer shift is against NpAl₂, from the density at the nucleus by a straight line that is fitted to the measured shifts of 6 sites. So few sites, of which only one is in a metal, make the known error itself unsure. The one of Np(VI) was missed by 16 mm/s when it was left out of the fit. We haven't compared this nucleus's calculated couplings with measured ones.", "Spin–orbit coupling is left out, which can move the gradients at and beside Tl, Pb and Np. In our tests it moved some heavy elements' by next to nothing, and Bi's in Bi₂Se₃ by over half.", "The gradients are those of the magnetic state, whose order, uneven filling of the orbitals or slight distortion can give a site a gradient or an asymmetry that the structure's symmetry forbids.", "The remaining notes are on the crystal's structure and ground state.", "The ground state's moments on neptunium are the spins alone, without the orbital moments that spin–orbit coupling brings. The real moments on neptunium, and their order, may be quite different, or they may vanish.", "With spin–orbit coupling a gap in r²SCAN+U is usually too narrow, so it needn't be nearer the real one than the gap without.", "r²SCAN+U can choose the wrong magnetic order, or give one to a crystal that really has none."], "caution": "The crystal's structure or ground state is in some doubt; see the notes after the results.", "values": {"sites": {"Np": {"isomer_shift_mm_per_s": 30, "quadrupole_coupling_mm_per_s": null}}}, "structure": {"cell": {"a": 6.694, "b": 8.946, "c": 6.712, "beta": 90.57}, "sites": [["Tl", "1a", 0, 0, 0], ["Pb", "2l", 0.5, 0.2461, 0.5], ["Np", "1b", 0, 0.5, 0], ["Cl", "2m", 0.2681, 0, 0.6218], ["Cl", "2n", 0.244, 0.5, 0.6659], ["Cl", "4o", 0.2484, 0.2805, 0.148]], "relaxed_in": "r²SCAN+U (U = 1 eV on Np)", "starting_structure": "a calculated one from the Alexandria database"}, "ground_state": {"method": "r²SCAN+U", "program": "dft", "energy_above_hull_meV_per_atom": 68, "magnetic_order": "ferromagnetic", "kind_of_order_is_decided_in_this_method": false}, "notes_on_the_results": {"notes": ["At Np the calculation gives a quadrupole coupling eQVzz of −24.40 mm/s, from Vzz = −12.5 along a and η = 0.89, with Vzz in 10²¹ V/m².", "No quadrupole coupling is given as a value, since the f shell may be partly filled, and this calculation can't be relied on for which of its orbitals are filled.", "No hyperfine field is given, since at Np it usually comes mostly from the 5f electrons' orbital moment, which needs spin–orbit coupling.", "The remaining notes are on the crystal's structure and ground state.", "The magnetic order is undecided, since the lowest states are too close to rank with confidence.", "The gap depends on the order: in r²SCAN+U and on the same k-points, another state, with opposed spins and no net moment, has a gap that is 0.05 eV wider.", "The electrons with a U may settle in several states, and this is the lowest that a search found in this cell."]}, "run_times": {"this_property": ["r²SCAN single point (12 atoms, 24 k-points, spin-polarised): 76 s on 4 vCPUs (Intel Xeon).", "r²SCAN single point (12 atoms, 96 k-points, spin-polarised): 71 s on 16 vCPUs (Intel Xeon).", "r²SCAN single point with electric field gradients (12 atoms, 96 k-points, spin-polarised, 800 eV cutoff): 1.8 min on 16 vCPUs (Intel Xeon).", "Together these used 52 vCPU-minutes."]}}